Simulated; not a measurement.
{"formula": "KOsCl6", "space_group": "R-3", "property": "Bader charges", "method": {"name": "r²SCAN+rVV10, with Bader's analysis of the density", "program": "our DFT code", "known_error": "In our tests on over 100 crystals, our DFT code's and VASP's mean charges of an element differed by 0.01 e in the median, and by about 0.3 e at most, in perchlorates, where our DFT code's match a calculation with all the electrons."}, "notes": ["A Bader charge is not an oxidation state: in a salt it's usually smaller, and in an alloy it also counts how the atoms share the space.", "Our own script averages the atoms' charges, and gives any maximum of the density on a bond between two like atoms of a non-metal or metalloid to those atoms.", "The values leave out spin–orbit coupling.", "The remaining notes are on the crystal's structure and ground state.", "Without a U, the gap in r²SCAN+rVV10 of a compound with moments on an open d shell can be several times too narrow.", "With spin–orbit coupling a gap in r²SCAN+rVV10 is usually too narrow, so it needn't be nearer the real one than the gap without.", "The magnetic orders were compared without spin–orbit coupling, which is strong on Os, and can change which is lowest.", "r²SCAN+rVV10 can choose the wrong magnetic order, or give one to a crystal that really has none."], "caution": "The crystal's structure or ground state is in some doubt; see the notes after the results.", "values": {"mean_charges_e": {"K": 0.89, "Os": 1.72, "Cl": -0.44}, "mean_basin_volumes_Å3": {"K": 21.8, "Os": 12.8, "Cl": 27.5}}, "structure": {"cell": {"a": 9.184, "c": 8.189}, "sites": [["K", "3a", 0, 0, 0], ["Os", "3b", 0, 0, 0.5], ["Cl", "18f", 0.0539, 0.2253, 0.6643]], "relaxed_in": "r²SCAN+rVV10", "starting_structure": "a calculated one, made by putting other elements into a structure from the Materials Project or the Crystallography Open Database and relaxing it with the learned potential PET-OMat"}, "ground_state": {"method": "r²SCAN+rVV10", "program": "our DFT code", "energy_above_hull_meV_per_atom": 10, "magnetic_order": "antiferromagnetic"}, "notes_on_the_results": {"notes": ["The remaining notes are on the crystal's structure and ground state.", "The crystal's strongest bonds, judged by their lengths, formed chains before its relaxation, and now form a three-dimensional network.", "The crystal lies 10 meV per atom above another structure of this formula, one from our own calculations in space group C2/c."]}, "run_times": {"this_property": ["Our DFT code, r²SCAN+rVV10 single point with Bader charges (16 atoms, 5×5×5 k-mesh, spin-polarised): 12 s on 16 vCPUs (AMD EPYC)."]}}